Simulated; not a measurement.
{"formula": "Mo2TeSe2S", "space_group": "P3m1", "property": "Seebeck coefficient against doping and temperature", "of": {"carriers": "electrons"}, "method": {"name": "Boltzmann equation at a constant relaxation time, on HSE06's bands with spin–orbit coupling, as our own script fitted them to its levels and r²SCAN's", "program": "The DFT code and BoltzTraP2 26.3.1", "known_error": "In our tests on five undoped semimetals at 300 K, it had the wrong sign in two, and missed the measured coefficients by 8 to 79 μV/K, while it gave another, Fe₂VAl, a false gap of about 1 eV. In later tests with the DFT code on ScAs and WSi₂, whose bands overlap by over 1 eV, it had the right signs, and missed their small coefficients by up to 7 μV/K. In our tests on 16 doped crystals with gaps under 1 eV in r²SCAN, it missed 66 measured coefficients by 20 μV/K in the median, and nine in ten by under 70. Our checks add no k-points between the lines that a note describes, so a value can occasionally be off by several times what they show, above all where many bands cross near an edge, as in a supercell."}, "notes": ["Each mass is that of one parabolic band with as many electrons and the same conductivity or Seebeck coefficient. Those are of the electrons alone, and count the undoped crystal's own among them.", "While one sign of carrier conducts, the coefficient depends on how the relaxation time changes with energy, and not on its length. The second set of values has scattering in proportion to the density of states, which in doped crystals missed measurements by more, nearly always falling short, and sometimes had the wrong sign. Among undoped semimetals it had the measured sign in CoSi, NbP, NbAs, TaAs and ScAs, but on r²SCAN's bands not in Fe₂VAl.", "Doping only moves the Fermi level in the static crystal's bands, which is crude at 10²¹ per cm³. Phonon drag and polarons are left out, and whether the crystal can be so doped or so heated isn't calculated."], "caution": "Some of these results are doubtful; see the notes after them.", "structure": {"cell": {"a": 3.324, "c": 26.439}, "sites": [["Mo", "1a", 0, 0, 0], ["Mo", "1a", 0, 0, 0.4855], ["Mo", "1b", "1/3", "2/3", 0.2386], ["Mo", "1b", "1/3", "2/3", 0.7473], ["Te", "1a", 0, 0, 0.6761], ["Te", "1a", 0, 0, 0.8185], ["Se", "1a", 0, 0, 0.1761], ["Se", "1a", 0, 0, 0.301], ["Se", "1b", "1/3", "2/3", 0.423], ["Se", "1b", "1/3", "2/3", 0.548], ["S", "1b", "1/3", "2/3", 0.0571], ["S", "1b", "1/3", "2/3", 0.9429]], "relaxed_in": "r²SCAN+rVV10", "starting_structure": "a calculated one from the Alexandria database"}, "values": {"net_doping_per_cm3": [1e+18, 1e+19, 1e+20, 1e+21], "seebeck_coefficient_microvolt_per_K": {"300 K": [19, 19, 14, -6], "600 K": [15, 14, 4, -11], "900 K": [8, 7, -2, -17]}, "seebeck_coefficient_with_scattering_by_density_of_states_microvolt_per_K": {"300 K": [-48, -49, -62, 7], "600 K": [-69, -69, -66, 16], "900 K": [-70, -69, -64, 20]}, "seebeck_coefficient_by_axis_microvolt_per_K": {"a": {"300 K": [19, 19, 14, -6], "600 K": [15, 14, 4, -11], "900 K": [8, 7, -2, -16]}, "c": {"300 K": [null, null, null, null], "600 K": [null, null, null, null], "900 K": [null, null, null, null]}}, "conductivity_over_relaxation_time_1e18_per_ohm_m_s": {"300 K": [13, 13, 12, 26], "600 K": [14, 14, 13, 26], "900 K": [15, 15, 15, 25]}, "conductivity_over_relaxation_time_by_axis_1e18_per_ohm_m_s": {"a": {"300 K": [20, 19, 18, 39], "600 K": [20, 20, 20, 38], "900 K": [22, 22, 22, 37]}, "c": {"300 K": [null, null, null, null], "600 K": [null, null, null, null], "900 K": [null, null, null, null]}}, "undoped_seebeck_coefficient_microvolt_per_K": {"300 K": 19, "600 K": 15, "900 K": 8}, "undoped_seebeck_coefficient_with_scattering_by_density_of_states_microvolt_per_K": {"300 K": -47, "600 K": -69, "900 K": -70}, "undoped_seebeck_coefficient_by_axis_microvolt_per_K": {"a": {"300 K": 19, "600 K": 15, "900 K": 8}, "c": {"300 K": null, "600 K": null, "900 K": null}}, "undoped_conductivity_over_relaxation_time_1e18_per_ohm_m_s": {"300 K": 13, "600 K": 14, "900 K": 15}, "undoped_conductivity_over_relaxation_time_by_axis_1e18_per_ohm_m_s": {"a": {"300 K": 20, "600 K": 20, "900 K": 22}, "c": {"300 K": null, "600 K": null, "900 K": null}}, "undoped_carriers_of_each_sign_per_cm3": {"300 K": 1.5e+20, "600 K": 1.8e+20, "900 K": 2.2e+20}, "fermi_level_above_the_conduction_band_bottom_eV": {"300 K": [0.12, 0.13, 0.15, 0.62], "600 K": [0.14, 0.14, 0.17, 0.61], "900 K": [0.16, 0.17, 0.19, 0.59]}, "conductivity_mass_in_electron_masses": {"300 K": [0.57, 0.57, 0.59, 1.1], "600 K": [0.61, 0.61, 0.63, 1.1], "900 K": [0.67, 0.67, 0.69, 1.2]}, "seebeck_mass_in_electron_masses": {"300 K": [0.47, 0.46, 0.43, 0.21], "600 K": [0.45, 0.44, 0.42, 0.19], "900 K": [0.42, 0.41, 0.4, 0.19]}, "highest_power_factor_over_relaxation_time_1e10_W_per_m_K2_s": {"300 K": 0.57, "600 K": 1.4, "900 K": 1.9}, "doping_at_that_power_factor_per_cm3": {"300 K": 4e+20, "600 K": 5e+20, "900 K": 6e+20}, "seebeck_coefficient_at_that_power_factor_microvolt_per_K": {"300 K": -20, "600 K": -28, "900 K": -32}, "overlap_of_these_bands_eV": 0.17}, "ground_state": {"method": "r²SCAN+rVV10", "program": "dft", "energy_above_hull_meV_per_atom": 43, "magnetic_order": "none"}, "notes_on_the_results": {"notes": ["The bands are r²SCAN's, corrected by a fit to HSE06's own levels at 35 k-points. Near the edges the fit misses a point that is left out of it by about 6 meV, on average.", "The bands have an overlap of 0.17 eV, against an overlap of 0.05 eV in r²SCAN with spin–orbit coupling. A narrow gap or an overlap can change much with the method, and these results with it. HSE06 was made self-consistent on a thin k-mesh, which can widen a narrow gap by about 0.05 eV.", "The sums count the calculated bands' states within 1.2 eV of the band edges, with BoltzTraP2's limit on the Fermi function's argument (fd._FD_XMAX) set to 60. For the second set, our script finds the mean squared velocity at each energy in bins of 0.005 meV, on up to eight randomly shifted k-meshes.", "BoltzTraP2 interpolated the bands from 1,094 k-points that symmetry leaves distinct, and misses further points near the edges by about 1 meV. The crystal's lattice planes lie up to 26.4 Å apart, so each k-point near a band edge was put on a line of 16 across the zone, at right angles to those planes. As a check, the sums were repeated with lines of half as many, and with a Fourier series that is smoother from one line to the next, and on a coarser mesh of the interpolated bands, each time with other random shifts. That changes the given tables of Seebeck coefficients and conductivities by 5% or less, with a coefficient's size taken as at least 86 μV/K and at most 500. Any that it changes by over 5%, or doesn't give, is null, as is an axis's coefficient wherever its conductivity is. So is any mass or power factor that rests on one, or itself changes by over 10%, or whose best doping isn't settled. The values along an axis are null wherever it conducts under 2% as well as the best, since the fit's errors of a few meV can exceed the bands' own dispersion along it.", "If the real crystal has a gap, even HSE06 may leave it too narrow or closed, since the structure was relaxed without one, which can move the bonds that set it.", "The undoped crystal's own electrons and holes change the coefficient by 10 μV/K or more up to 10²⁰ per cm³ at 300 K, up to 10²⁰ at 600 K and up to 10²⁰ at 900 K, and the second set's often at heavier doping and lower temperature too. Those values, of which some even have their sign reversed, hang on the overlap, and on giving electrons and holes the same relaxation time.", "The undoped values hang on the overlap, and the coefficient above all on the assumption that electrons and holes have the same relaxation time. At 300, 600 and 900 K the two sets disagree even in its sign, so the bands alone don't settle it.", "The values without an axis are for grains of all orientations side by side. It can conduct under 5% as well along c as it does at best, so the coefficient there is of little use, and a few carriers of the other sign can set it.", "The highest power factor is sought among the dopings of 10¹⁷ to 10²¹ per cm³ that give the coefficient the carriers' own sign, and leave the Fermi level within 0.5 eV of the overlap. At 300, 600 and 900 K its coefficient is under 100 μV/K in size, so the carriers' own conduction of heat would leave a poor thermoelectric.", "The remaining notes are on the crystal's structure and ground state.", "The crystal's relaxation moved far from the starting structure.", "The ground state's bands, in r²SCAN+rVV10, touch or overlap only slightly, and that functional can close a real gap."]}, "run_times": {"this_property": ["r²SCAN single point, 3 runs (12 atoms): from 6 s (49 k-points) to 18 s (441 k-points) on 4 vCPUs (AMD EPYC), summing to 38 s.", "r²SCAN single point with band energies, 2 runs (12 atoms, 225 k-points): 10 s (bands at 102 k-points) and 36 s (bands at 387 k-points) on 16 vCPUs (AMD EPYC).", "r²SCAN single point with band energies, 2 runs (12 atoms, 225 k-points): 16 s (bands at 11 k-points) and 26 s (bands at 39 k-points) on 4 vCPUs (AMD EPYC).", "r²SCAN+SOC single point with band energies, 6 runs (12 atoms, 294 k-points): from 18 s (bands at 5 k-points) to 1.7 min (bands at 76 k-points) on 16 vCPUs, summing to 4.4 min.", "Gaussian-process model of a hybrid's correction to the bands, 3 runs: 1 to 2 s each on 4 vCPUs, summing to 4 s.", "HSE06+SOC single point with band energies, 4 runs (12 atoms, 25 k-points, light settings): from 1.9 min (bands at 6 k-points) to 4.9 min (bands at 9 k-points) on 32 vCPUs, summing to 16 min.", "r²SCAN+SOC single point with band energies, 11 runs (12 atoms, 294 k-points, bands at 83 k-points): 98 s to 5.2 min each on 16 vCPUs (Intel Xeon), summing to 36 min.", "BoltzTraP2, band interpolation and Boltzmann transport, 4 runs (12 atoms, 20 bands): from 44 s (554 irreducible k-points) to 5.1 min (1,094 irreducible k-points) on 4 vCPUs, summing to 12 min.", "Together these used 20 vCPU-hours."]}}